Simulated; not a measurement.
{"formula": "CaHgGa2Br8", "space_group": "R-3", "property": "spin–orbit splittings at the band edges", "method": {"name": "r²SCAN with spin–orbit coupling", "program": "dft", "known_error": "In our tests on 11 semiconductors with no atom heavier than tellurium, r²SCAN's split-off energies were typically 5% under the measured ones (in Carrier and Wei, arXiv:cond-mat/0403409), while its gaps are usually too narrow, and its spin splittings have had only one test against measurement (Sakano et al., arXiv:1205.3005)."}, "notes": ["The bands, and so the gap, were made self-consistent with spin–orbit coupling, with no atom moved.", "The crystal has an inversion, which with time reversal keeps every level twofold, so no band's spins are split.", "Coordinates of k are in the reciprocal axes of the conventional cell.", "The remaining notes are on the crystal's structure and ground state.", "The gap of a halide in r²SCAN+rVV10 is typically 25 to 35% too narrow, by our tests."], "caution": "The crystal's structure or ground state is in some doubt; see the notes after the results.", "structure": {"cell": {"a": 6.753, "c": 28.835}, "sites": [["Ca", "3a", 0, 0, 0], ["Hg", "3b", 0, 0, 0.5], ["Ga", "6c", 0, 0, 0.245], ["Br", "6c", 0, 0, 0.1665], ["Br", "18f", -0.003, 0.3496, 0.9419]], "relaxed_in": "r²SCAN+rVV10", "starting_structure": "a calculated one from the Alexandria database"}, "values": {"r²SCAN_gap_without_the_coupling_eV": 2.46, "r²SCAN_gap_with_the_coupling_eV": 2.47, "valence_top_at": "near k = (0, 0.5, 0.75)", "conduction_bottom_at": "Γ", "valence_spin_splitting_meV": 0, "valence_spin_splitting_coefficient_α_eV_Å": 0, "conduction_spin_splitting_meV": 0, "conduction_spin_splitting_coefficient_α_eV_Å": 0}, "ground_state": {"method": "r²SCAN+rVV10", "program": "dft", "energy_above_hull_meV_per_atom": 45, "magnetic_order": "none"}, "notes_on_the_results": {"notes": ["Without the coupling, neither edge is a threefold level that lies clear of the other bands, so no split-off energy is given.", "The remaining notes are on the crystal's structure and ground state.", "The crystal's relaxation moved far from the starting structure.", "The crystal's strongest bonds, judged by their lengths, formed layers before its relaxation, and now form a three-dimensional network."]}, "run_times": {"this_property": ["r²SCAN single point, 2 runs (12 atoms): 7 s (32 k-points) and 15 s (108 k-points) on 4 vCPUs (Intel Xeon).", "r²SCAN single point with band energies (12 atoms, 32 k-points, bands at 50 k-points): 14 s on 16 vCPUs (Intel Xeon).", "r²SCAN single point with band energies, 2 runs (12 atoms, 32 k-points): 12 s (bands at 15 k-points) and 20 s (bands at 42 k-points) on 4 vCPUs (Intel Xeon).", "r²SCAN+SOC single point with band energies (12 atoms, 32 k-points, with a search for the band edges over many further k-points): 30 s on 16 vCPUs (Intel Xeon).", "Together these used 15 vCPU-minutes."]}}